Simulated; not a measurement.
{"formula": "Y2MgCu2", "space_group": "C2/c", "property": "Bader charges", "method": {"name": "r²SCAN, with Bader's analysis of the density", "program": "our DFT code", "known_error": "In our tests on over 100 crystals, our DFT code's and VASP's mean charges of an element differed by 0.01 e in the median, and by about 0.3 e at most, in perchlorates, where our DFT code's match a calculation with all the electrons."}, "notes": ["A Bader charge is not an oxidation state: in a salt it's usually smaller, and in an alloy it also counts how the atoms share the space.", "Our own script averages the atoms' charges, and gives any maximum of the density on a bond between two like atoms of a non-metal or metalloid to those atoms.", "Electrons between the atoms, as in an electride, count as an atom's unless the density has a maximum there."], "values": {"mean_charges_e": {"Y": 1.44, "Mg": 1.05, "Cu": -1.96}, "mean_basin_volumes_Å3": {"Y": 18.7, "Mg": 11.1, "Cu": 29.4}}, "structure": {"cell": {"a": 10.031, "b": 5.476, "c": 8.109, "beta": 105.43}, "sites": [["Y", "8f", 0.1463, 0.1674, 0.1462], ["Mg", "4e", 0, 0.6584, 0.25], ["Cu", "8f", 0.1424, 0.3429, 0.4996]], "relaxed_in": "r²SCAN", "starting_structure": "a calculated one from the Alexandria database"}, "ground_state": {"method": "r²SCAN", "program": "our DFT code", "energy_above_hull_meV_per_atom": 50, "magnetic_order": "none"}, "notes_on_the_results": {"notes": ["The remaining notes are on the crystal's structure and ground state.", "The crystal lies 50 meV per atom above another structure of this formula, a measured one (COD 7222594) in space group P4/mbm."]}, "run_times": {"this_property": ["Our DFT code, r²SCAN single point with Bader charges (10 atoms, 405 k-points): 23 s on 16 vCPUs (Intel Xeon)."]}}